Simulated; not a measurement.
{"formula": "MoIr5Ga4", "space_group": "P4/mmm", "property": "relaxed structure and formation energy", "method": {"name": "r²SCAN", "program": "our DFT code", "known_error": "On alloys and other crystals with few anions or none in our tests, it missed measured formation enthalpies by 0.05 eV per atom and volumes by 1.5% on average. Its competing phases and elements may have used any of our builds. Put on one zero, their energies agreed within 0.13 meV per atom in nine of ten, but about one magnetic run in fifty ended in another state."}, "notes": ["A learned potential took the relaxation's first steps, and DFT finished it. No distortion of lower symmetry was looked for, except any that an order of spins or orbitals brings, so the crystal may be unstable against one.", "The values with spin–orbit coupling rest on a further run, with no atom moved. All the others leave it out. In our tests on six compounds, our DFT code and VASP differed by 0.01 eV per atom on average in the coupling's effect on the formation energy.", "The hull is built from a list of measured and predicted phases of these elements, in the same method. Most of those were relaxed by a learned potential and then loosely by DFT, which in a few left the potential's cell as it was.", "In our tests the cohesive energies of 22 transition metals missed by 0.4 eV per atom on average, and a compound carries its elements' errors in proportion.", "The states at the Fermi level are averaged over about 0.1 eV.", "A label such as Ir1 counts that element's sites, in the structure's order.", "The formation energy is relative to bcc Mo, fcc Ir and α-Ga.", "Our list of phases has no other structure of this formula, so none was compared."], "values": {"formation_energy_eV_per_atom": -0.404, "energy_above_hull_meV_per_atom": 57, "cohesive_energy_eV_per_atom": 5.66, "band_gap_eV": 0.0, "states_at_fermi_level_per_eV_per_atom": 0.33, "unenhanced_sommerfeld_coefficient_mJ_per_K2_per_mol_of_atoms": 0.79, "density_g_per_cm3": 15.81, "volume_Å3_per_atom": 14.03, "magnetic_order": "none", "formation_energy_with_spin_orbit_eV_per_atom": -0.38, "band_gap_with_spin_orbit_eV": 0.0, "states_at_fermi_level_with_spin_orbit_per_eV_per_atom": 0.33, "dimensions_of_bonding": 3, "is_polar": false, "nearest_neighbours_Å": {"Ir–Ga": 2.6, "Mo–Ir": 2.75}, "neighbours": {"Mo": "8 Ir at 2.75 Å and 4 Mo at 2.89 Å [cuboctahedron]", "Ir1": "8 Ga at 2.62 Å and 4 Ir at 2.89 Å", "Ir2": "4 Ga at 2.63 Å, 4 Mo at 2.75 Å and 4 Ir at 2.89 Å", "Ir3": "8 Ga (4 at 2.60 and 4 at 2.63 Å) and 4 Ir at 2.89 Å", "Ga1": "8 Ir (4 at 2.60 and 4 at 2.63 Å) and 4 Ga at 2.89 Å", "Ga2": "8 Ir (4 at 2.62 and 4 at 2.63 Å) and 4 Ga at 2.89 Å"}, "shortest_distances_of_other_pairs_Å": {"Mo–Ga": 3.49}, "lowest_mixture_of_other_formulas": [{"formula": "Ir3Ga5", "space_group": "P-4n2", "share_of_atoms": 0.64, "formation_energy_eV_per_atom": -0.517, "structure_is_from": "the Materials Project"}, {"formula": "MoIr3", "space_group": "P6_3/mmc", "share_of_atoms": 0.24, "formation_energy_eV_per_atom": -0.36, "structure_is_from": "the Materials Project"}, {"formula": "MoIr2", "space_group": "Pnma", "share_of_atoms": 0.12, "formation_energy_eV_per_atom": -0.361, "structure_is_from": "Alexandria"}], "energy_above_that_mixture_meV_per_atom": 57}, "structure": {"cell": {"a": 2.895, "c": 16.744}, "sites": [["Mo", "1a", 0, 0, 0], ["Ir", "1d", 0.5, 0.5, 0.5], ["Ir", "2h", 0.5, 0.5, 0.1099], ["Ir", "2h", 0.5, 0.5, 0.3044], ["Ga", "2g", 0, 0, 0.2082], ["Ga", "2g", 0, 0, 0.4026]], "relaxed_in": "r²SCAN", "before_relaxation": {"source": "a calculated one from the Alexandria database", "space_group": "P4/mmm", "cell": {"a": 2.923, "c": 16.927}, "sites": [["Mo", "1a", 0, 0, 0], ["Ir", "1d", 0.5, 0.5, 0.5], ["Ir", "2h", 0.5, 0.5, 0.1087], ["Ir", "2h", 0.5, 0.5, 0.3038], ["Ga", "2g", 0, 0, 0.2081], ["Ga", "2g", 0, 0, 0.4023]]}}, "notes_on_the_results": {"notes": ["No lower state came from starting with parallel or opposed spins. The first, coarse run had moments, which died in the relaxation."]}, "run_times": {"relaxation_and_ground_state": ["The learned potential PET-MAD, first guess at the structure, which DFT may not use (10 atoms): 18 s on 4 vCPUs (AMD EPYC).", "Our DFT code, r²SCAN single point, 6 runs (10 atoms): from 8 s (288 k-points, light settings) to 16 s (288 k-points, spin-polarised, light settings) on 4 vCPUs (AMD EPYC), summing to 82 s.", "Our DFT code, r²SCAN single point, 4 runs (20 atoms, 144 k-points, spin-polarised, light settings): 10 to 21 s each on 16 vCPUs (AMD EPYC), summing to 58 s.", "Our DFT code, r²SCAN relaxation, 2 runs (10 atoms, 324 k-points, spin-polarised, 6 steps): 14 to 17 s each on 16 vCPUs (AMD EPYC).", "Our DFT code, r²SCAN single point with band energies (10 atoms, 392 k-points, bands at 175 k-points): 11 s on 16 vCPUs (AMD EPYC).", "Our DFT code, r²SCAN single point with density of states (10 atoms, 162 k-points, 1,296-point k-mesh for the density of states): 18 s on 4 vCPUs (AMD EPYC).", "Our DFT code, r²SCAN+SOC single point with density of states (10 atoms, 162 k-points, 1,296-point k-mesh for the density of states): 23 s on 16 vCPUs (AMD EPYC).", "Together these used 41 vCPU-minutes."]}}